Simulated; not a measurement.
{"formula": "LiNbO3", "space_group": "R3c", "property": "surface energy and band edges", "of": {"face": "(0 2 -2 1)", "terminations": ["NbO2, with LiO at 0.63 Å beneath it as cut", "LiO, with NbO2 at 0.63 Å beneath it as cut"]}, "method": {"name": "r²SCAN on a slab", "program": "dft"}, "notes": ["The cut breaks 14.5 Li–O (2.05 to 2.24 Å) and 10.4 Nb–O (1.88 to 2.14 Å) bonds per nm², for the two new faces together.", "The slab's two sides differ, so its energy and stress are their means, and any pair of numbers is in the order of the terminations.", "The slab is bare and stoichiometric. A learned potential (PET-OMat) chose its cut.", "The remaining notes are on the crystal's structure and ground state.", "In a wide-gap oxide of Ti, V, Nb, Ta, Mo or W, the gap in r²SCAN is typically 0 to 15% below the measured edge of absorption, by our tests."], "caution": "Some of these results are doubtful; see the notes after them.", "values": {"mean_surface_energy_J_per_m2": null, "ionisation_energy_eV": null, "electron_affinity_eV": null}, "structure": {"cell": {"a": 5.138, "c": 13.885}, "sites": [["Li", "6a", 0, 0, 0], ["Nb", "6a", 0, 0, 0.218], ["O", "18b", 0.0448, 0.3436, 0.281]], "relaxed_in": "r²SCAN", "starting_structure": "a measured one from the Crystallography Open Database", "slab": {"atoms": 80, "thickness_A": 17.6, "surface_cell": {"a": 5.14, "b": 9.72, "gamma": 105.3}}}, "ground_state": {"method": "r²SCAN", "program": "dft", "energy_above_hull_meV_per_atom": 0, "magnetic_order": "none"}, "notes_on_the_results": {"notes": ["As cut, the slab has an electric field inside, from a polar cut or from charge that passes between its sides, and it wasn't relaxed. Another termination of this face needn't have one. Such a field tilts a slab's levels, and makes its energy depend on its thickness. So its figures are unreliable, and none is given as a value."], "on_the_method": {"known_error": "None applies, since it gives no value."}}, "run_times": {"this_property": ["The learned potential PET-OMat, first guess at the structure, which DFT may not use (10 atoms): 10 s on 4 vCPUs (AMD EPYC).", "The learned potential PET-OMat, screening and relaxations of candidate slabs, 4 runs (at most 128 atoms): from 1.8 min (1 face) to 9.2 min (13 faces) on 16 vCPUs, summing to 15 min.", "r²SCAN single point, 10 runs: from 26 s (40 atoms, 12 k-points, cell with vacuum) to 26 min (100 atoms, 66 k-points, cell with vacuum) on 16 vCPUs (AMD EPYC), summing to 39 min.", "r²SCAN single point, 5 runs: from 6 s (10 atoms, 112 k-points) to 28 s (40 atoms, 6 k-points, cell with vacuum) on 4 vCPUs (AMD EPYC), summing to 62 s.", "r²SCAN relaxation in a fixed cell, 4 runs (cell with vacuum): from 2.4 min (40 atoms, 9 k-points, 9 steps) to 15 min (100 atoms, 8 k-points, 9 steps) on 16 vCPUs (AMD EPYC), summing to 24 min.", "r²SCAN single point with band energies, 2 runs (12 k-points, cell with vacuum): 2.5 min (60 atoms, bands at 29 k-points) and 4.4 min (100 atoms, bands at 22 k-points) on 16 vCPUs (AMD EPYC).", "r²SCAN single point with band energies (10 atoms, 4×4×4 k-mesh, bands at 1 k-point): 3 s on 4 vCPUs (AMD EPYC).", "HSE06 single point with band energies (10 atoms, 4×4×4 k-mesh, bands at 5 k-points): 54 s on 16 vCPUs (Intel Xeon).", "HSE06 single point, 2 runs (6 k-points, cell with vacuum): 4.5 min (40 atoms) and 12 min (60 atoms) on 16 vCPUs (AMD EPYC).", "Together these used 28 vCPU-hours.", "These runs were for 4 cuts of its faces together."]}}